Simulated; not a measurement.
{"material": "amorphous SiO₂/largely crystalline HfO₂ with an oxide layer of 75% Tm and 25% In", "family": "dipole layers between amorphous silica and largely crystalline hafnia", "design": {"dopant": "Tm", "codopant": "In", "share": 25}, "added_cations_1e14_per_cm2": {"In": 1.81, "Tm": 5.44}, "method": "Learned potentials made this structure. NEP89 quenched the two films, and PET-MAD relaxed them, and then, with every mass set to 25 u, melted the middle of the stack at 5000 K, held it at 3200 K for 4.5 ps, cooled it to 1400 K in 9 ps and then to 100 K, and relaxed it. r²SCAN in our DFT code at 500 eV (PAW, Γ point, dipole correction) then relaxed it for up to 12 steps, towards 0.12 eV/Å. Atoms tagged 0 stayed where the potentials put them, and those tagged 2 moved as one body. The undoped stacks' and crystalline oxides' values were calculated beforehand in our DFT code, with the same PAW files. A threshold shift is the vacuum step of a blank, which is the same stack with a layer of HfO₂, less this stack's. The learned potential is poor for open 4f shells, so it melted Lu in place of Tm, and only the DFT relaxation tells the two apart. There Tm is trivalent, with its 4f electrons held in the core, so their levels are left out of the gap.", "check_against_measurements": "This method missed its check: for six elements, differences between mean shifts were 0.32 V off, where 0.25 was allowed and predicting no change gives 0.44. That supports a large change's direction, and not its size. The other quantities are unchecked. No measured shift was compared for In. No measured shift was compared for Tm.", "limits": "There is no silicon channel, gate metal or fixed charge, and the layer was put at the interface by hand. The potentials have no explicit long-range electrostatics. PET-MAD's energies favour large dipoles more than r²SCAN's do, so it probably exaggerates differences between layers. The slab's free faces can set its gap. The melt's height is fixed by an assumed volume for each oxide, which the added thickness mostly repeats.", "note": "This is one small glass. Its step scatters from glass to glass by 0.6 to 1.2 V, depending on the layer, so only the mean of many is a prediction. A state's shares are as our DFT code divides it among the atoms, and another division would give other shares.", "caution": "Some of these results are doubtful; see the notes after them.", "zero_of_the_shifts": "The blank only adds HfO₂ to HfO₂, which should shift nothing, yet its vacuum step lies 0.26 ± 0.05 V from that of the stack with no layer, for an unknown cause. So the zero of these shifts is unsure by about that much, and those from the blank were mostly more negative than the measured ones. This layer's mean shift is negative from the blank and positive from the stack with no layer, so the calculation doesn't show which way it moves a threshold.", "threshold_shift_of_all_cells_V": {"mean": -0.171, "standard_error": 0.075, "cells": 128, "mean_from_the_stack_with_no_layer": 0.094}, "r2SCAN": {"vacuum_step_hafnia_less_silica_eV": -2.193, "slab_gap_eV": 3.312, "highest_filled_state_shares": {"O": 0.96, "Si": 0.01, "Hf": 0.02, "In": 0.0, "Tm": 0.01}, "lowest_empty_state_shares": {"O": 0.41, "Si": 0.0, "Hf": 0.58, "In": 0.0, "Tm": 0.0}, "threshold_shift_V": 0.352, "largest_force_left_eV_per_angstrom": 0.116, "dopants": {"In": {"effective_coordination_number": 4.31, "oxygen_bond_angstrom": 2.079, "share_of_its_oxygens_on_Si": 0.78, "share_of_its_oxygens_on_Hf": 0.22}, "Tm": {"effective_coordination_number": 5.25, "oxygen_bond_angstrom": 2.233, "share_of_its_oxygens_on_Si": 0.38, "share_of_its_oxygens_on_Hf": 0.69}}, "Si_O_Si_bridges": 42, "oxygens_on_one_Si": 12, "O_O_bonds": 0}, "structure_from_the_learned_potentials": {"cell_angstrom": [10.5, 10.5, 29.0], "elements": "O Si O Si O O Si Si O Si O Si O O O O Si O O O O Si Si O O O Si O O O O O Si O O O O Si O O O O Si O O Si Si Si O O O Si O O Si O O O O O O Si Si O O O O O Si Si Si Si O Hf O O Hf O O O Hf Hf O O O Hf O Hf O Hf O O Hf O O O O Hf O O O O O Hf Hf O O Hf Hf O O Hf Hf O Hf O O Hf O O O O O O O O Hf O Hf O Hf O O O O O O Hf O O O Hf Hf Hf O In O O O Tm Tm O In O Tm O Tm O O O Tm O O Tm", "tags": "00111000011111000101011110011001010101110110101111110011011000000000001111222222211212111121222212111111212122222222212111122221112212121111211111111111111111111111", "positions_angstrom": [[10.264, 2.8, 5.318], [2.263, 7.018, 6.862], [4.635, 5.104, 11.664], [6.79, 8.484, 16.393], [4.089, 7.866, 10.708], [3.798, 2.827, 8.107], [10.419, 5.594, 7.358], [8.931, 3.667, 5.827], [3.517, 6.931, 5.859], [5.373, 8.4, 11.613], [4.772, 1.018, 10.0], [4.229, 2.506, 9.666], [2.92, 10.448, 14.893], [6.169, 9.359, 10.612], [2.628, 7.058, 8.443], [5.298, 7.05, 7.683], [6.586, 6.3, 8.275], [7.25, 1.516, 16.714], [7.691, 7.498, 8.34], [8.756, 6.574, 10.586], [1.378, 5.684, 6.679], [8.883, 1.198, 10.602], [5.925, 4.692, 10.828], [9.162, 2.602, 9.836], [10.36, 0.433, 10.543], [4.754, 1.205, 6.166], [3.985, 2.627, 6.503], [7.601, 0.698, 9.74], [2.565, 1.683, 13.002], [5.816, 10.239, 8.136], [1.142, 0.468, 5.948], [0.861, 5.244, 16.171], [9.658, 3.0, 8.388], [2.761, 6.387, 18.08], [2.437, 2.69, 5.954], [2.535, 4.313, 12.848], [10.167, 6.987, 8.134], [1.995, 1.186, 14.458], [5.565, 3.349, 10.043], [0.388, 0.693, 14.33], [7.506, 3.908, 5.04], [1.555, 8.642, 10.441], [6.1, 0.123, 9.654], [3.308, 9.922, 7.258], [0.541, 2.981, 11.895], [5.055, 7.336, 6.096], [0.406, 9.612, 9.78], [9.032, 7.417, 9.234], [6.197, 5.814, 9.72], [8.44, 1.315, 12.144], [9.484, 8.866, 9.684], [3.204, 5.639, 12.098], [1.452, 8.335, 6.354], [1.031, 9.946, 8.355], [2.649, 7.484, 10.034], [2.964, 2.849, 10.635], [5.306, 8.948, 5.872], [2.267, 6.126, 10.876], [4.899, 9.223, 12.927], [5.923, 6.235, 5.23], [10.247, 4.506, 8.54], [1.723, 9.815, 6.933], [6.281, 4.722, 5.802], [6.855, 5.044, 7.291], [4.933, 3.802, 5.874], [8.547, 2.899, 7.21], [9.44, 5.187, 6.137], [0.447, 2.175, 7.803], [0.943, 2.064, 6.233], [4.836, 10.209, 6.831], [2.114, 2.894, 12.027], [7.822, 6.307, 11.915], [10.41, 1.352, 17.083], [6.198, 3.188, 15.975], [0.635, 6.379, 23.896], [0.63, 8.821, 23.958], [9.385, 2.433, 23.535], [2.381, 6.428, 21.937], [4.131, 6.378, 23.894], [2.382, 1.18, 21.953], [2.381, 7.674, 23.526], [4.255, 5.049, 18.106], [7.63, 4.339, 20.284], [9.382, 9.153, 22.144], [6.518, 9.083, 17.92], [5.884, 2.433, 23.535], [5.769, 0.92, 19.119], [6.23, 2.676, 20.169], [5.736, 3.506, 18.329], [2.556, 7.048, 19.959], [5.879, 6.432, 21.937], [8.094, 1.903, 19.57], [0.634, 5.015, 22.419], [2.382, 3.898, 22.138], [7.633, 8.821, 23.96], [0.633, 3.577, 23.954], [2.768, 0.523, 18.71], [9.382, 7.676, 23.528], [3.982, 8.307, 20.112], [5.673, 6.306, 18.608], [9.562, 4.1, 18.088], [0.644, 2.123, 19.628], [6.328, 2.341, 14.275], [9.431, 8.539, 19.94], [4.132, 10.267, 22.436], [9.338, 9.721, 18.255], [9.385, 6.428, 21.941], [1.16, 7.336, 16.997], [7.634, 10.269, 22.438], [5.884, 3.903, 22.14], [7.634, 1.135, 23.912], [2.383, 2.43, 23.536], [0.632, 10.267, 22.436], [9.386, 3.899, 22.136], [7.636, 5.015, 22.417], [0.636, 1.134, 23.912], [4.13, 8.819, 23.956], [0.84, 0.256, 18.569], [4.134, 1.133, 23.911], [4.187, 2.536, 20.291], [0.684, 7.522, 19.175], [0.72, 4.599, 20.379], [0.477, 9.948, 20.37], [5.884, 9.157, 22.148], [7.636, 3.578, 23.95], [5.883, 1.184, 21.953], [5.882, 7.675, 23.526], [8.138, 7.14, 19.459], [4.166, 1.693, 18.148], [2.604, 7.253, 15.655], [4.132, 5.014, 22.419], [2.381, 9.153, 22.145], [7.684, 9.694, 20.332], [9.383, 1.18, 21.955], [7.767, 9.64, 15.69], [7.631, 6.38, 23.89], [3.617, 5.136, 20.217], [2.297, 3.214, 20.103], [7.566, 4.568, 16.228], [9.636, 3.57, 14.864], [4.132, 3.576, 23.952], [9.533, 3.354, 19.892], [0.214, 3.27, 16.454], [7.571, 0.354, 18.29], [4.48, 4.597, 16.117], [9.753, 2.271, 13.295], [3.317, 6.601, 13.374], [10.093, 7.683, 15.806], [4.722, 1.557, 16.294], [8.969, 5.909, 15.191], [7.59, 5.506, 18.188], [8.665, 6.395, 13.256], [3.645, 8.521, 14.429], [1.878, 2.598, 15.37], [2.732, 5.149, 15.008], [6.489, 7.272, 12.008], [6.096, 8.065, 19.835], [1.181, 9.355, 17.099], [5.402, 8.741, 15.603], [7.501, 7.053, 16.464], [9.949, 9.864, 15.873], [2.85, 3.389, 18.175], [7.232, 4.761, 11.772], [5.941, 0.402, 14.951]]}, "structure_after_r2SCAN": {"cell_angstrom": [10.5, 10.5, 29.0], "elements": "O Si O Si O O Si Si O Si O Si O O O O Si O O O O Si Si O O O Si O O O O O Si O O O O Si O O O O Si O O Si Si Si O O O Si O O Si O O O O O O Si Si O O O O O Si Si Si Si O Hf O O Hf O O O Hf Hf O O O Hf O Hf O Hf O O Hf O O O O Hf O O O O O Hf Hf O O Hf Hf O O Hf Hf O Hf O O Hf O O O O O O O O Hf O Hf O Hf O O O O O O Hf O O O Hf Hf Hf O In O O O Tm Tm O In O Tm O Tm O O O Tm O O Tm", "tags": "00111000011111000101011110011001010101110110101111110011011000000000001111222222211212111121222212111111212122222222212111122221112212121111211111111111111111111111", "positions_angstrom": [[10.264, 2.8, 5.318], [2.263, 7.018, 6.862], [4.627, 5.056, 11.642], [6.794, 8.45, 16.409], [4.102, 7.85, 10.68], [3.798, 2.827, 8.107], [10.419, 5.594, 7.358], [8.931, 3.667, 5.827], [3.517, 6.931, 5.859], [5.371, 8.37, 11.59], [4.78, 1.001, 10.01], [4.232, 2.482, 9.652], [3.142, 10.424, 14.804], [6.169, 9.393, 10.663], [2.628, 7.058, 8.443], [5.298, 7.05, 7.683], [6.586, 6.3, 8.275], [7.576, 1.678, 16.981], [7.691, 7.498, 8.34], [8.751, 6.543, 10.572], [1.378, 5.684, 6.679], [8.903, 1.173, 10.576], [5.92, 4.667, 10.798], [9.171, 2.591, 9.836], [10.388, 0.421, 10.531], [4.754, 1.205, 6.166], [3.985, 2.627, 6.503], [7.626, 0.672, 9.703], [2.65, 1.612, 12.976], [5.816, 10.239, 8.136], [1.142, 0.468, 5.948], [0.857, 5.089, 16.198], [9.658, 3.0, 8.388], [2.771, 6.221, 18.076], [2.437, 2.69, 5.954], [2.522, 4.23, 12.805], [10.167, 6.987, 8.134], [2.071, 1.107, 14.433], [5.571, 3.324, 10.016], [0.507, 0.534, 14.321], [7.506, 3.908, 5.04], [1.569, 8.628, 10.441], [6.116, 0.122, 9.651], [3.308, 9.922, 7.258], [0.543, 2.835, 11.941], [5.055, 7.336, 6.096], [0.417, 9.593, 9.778], [9.033, 7.407, 9.232], [6.175, 5.809, 9.711], [8.444, 1.241, 12.11], [9.497, 8.844, 9.707], [3.191, 5.562, 12.078], [1.452, 8.335, 6.354], [1.031, 9.946, 8.355], [2.651, 7.466, 10.03], [2.957, 2.803, 10.614], [5.306, 8.948, 5.872], [2.272, 6.107, 10.871], [4.857, 9.144, 12.933], [5.923, 6.235, 5.23], [10.247, 4.506, 8.54], [1.723, 9.815, 6.933], [6.281, 4.722, 5.802], [6.855, 5.044, 7.291], [4.933, 3.802, 5.874], [8.547, 2.899, 7.21], [9.44, 5.187, 6.137], [0.447, 2.175, 7.803], [0.943, 2.064, 6.233], [4.836, 10.209, 6.831], [2.118, 2.803, 12.008], [7.814, 6.273, 11.894], [10.533, 1.187, 17.062], [6.362, 2.931, 16.01], [0.652, 6.213, 23.909], [0.647, 8.654, 23.97], [9.402, 2.266, 23.548], [2.398, 6.262, 21.95], [4.148, 6.211, 23.907], [2.399, 1.014, 21.966], [2.398, 7.508, 23.539], [4.279, 4.896, 18.056], [7.657, 4.217, 20.297], [9.398, 8.987, 22.157], [6.475, 8.988, 17.942], [5.901, 2.266, 23.548], [5.812, 0.802, 19.13], [6.258, 2.546, 20.176], [5.75, 3.381, 18.358], [2.556, 6.851, 19.958], [5.896, 6.266, 21.949], [8.121, 1.736, 19.696], [0.651, 4.849, 22.432], [2.399, 3.732, 22.151], [7.65, 8.654, 23.972], [0.649, 3.411, 23.967], [2.825, 0.342, 18.672], [9.399, 7.51, 23.54], [3.974, 8.11, 20.148], [5.671, 6.171, 18.608], [9.549, 3.93, 18.093], [0.672, 1.976, 19.631], [6.454, 2.034, 14.314], [9.438, 8.413, 19.944], [4.149, 10.101, 22.448], [9.379, 9.608, 18.269], [9.402, 6.262, 21.953], [1.16, 7.18, 17.022], [7.65, 10.102, 22.45], [5.901, 3.737, 22.153], [7.65, 0.969, 23.925], [2.4, 2.264, 23.548], [0.649, 10.101, 22.449], [9.403, 3.732, 22.149], [7.652, 4.848, 22.43], [0.652, 0.967, 23.925], [4.147, 8.653, 23.968], [0.898, 0.102, 18.582], [4.15, 0.967, 23.924], [4.202, 2.36, 20.303], [0.685, 7.362, 19.181], [0.738, 4.457, 20.395], [0.52, 9.779, 20.385], [5.9, 8.991, 22.161], [7.653, 3.411, 23.963], [5.9, 1.018, 21.966], [5.898, 7.509, 23.539], [8.155, 7.02, 19.436], [4.212, 1.54, 18.161], [2.595, 7.073, 15.668], [4.149, 4.848, 22.432], [2.398, 8.987, 22.157], [7.701, 9.539, 20.351], [9.4, 1.013, 21.967], [7.739, 9.677, 15.817], [7.647, 6.214, 23.903], [3.614, 4.961, 20.219], [2.336, 3.083, 20.098], [7.531, 4.516, 16.19], [9.62, 3.388, 14.9], [4.148, 3.41, 23.964], [9.55, 3.203, 19.903], [0.198, 3.124, 16.484], [7.606, 0.247, 18.298], [4.481, 4.429, 16.108], [9.754, 2.097, 13.332], [3.315, 6.483, 13.38], [10.108, 7.563, 15.818], [4.887, 1.365, 16.344], [8.952, 5.819, 15.182], [7.581, 5.372, 18.183], [8.644, 6.354, 13.243], [3.629, 8.31, 14.451], [1.926, 2.513, 15.334], [2.721, 4.947, 15.003], [6.486, 7.25, 11.989], [6.101, 7.934, 19.825], [1.224, 9.196, 17.098], [5.42, 8.63, 15.548], [7.518, 7.018, 16.459], [9.955, 9.742, 15.903], [2.887, 3.22, 18.172], [7.225, 4.731, 11.74], [5.5, 0.204, 14.604]]}, "notes_on_the_results": {"known_limit": "Where our DFT code holds a lanthanide's 4f shell in the core, it uses pslibrary's PAW files with an added f projector. That projector was set by agreement with VASP, so a repeat in VASP isn't wholly independent. "}, "run_times": ["melt and quench of 2 cells with the learned potential PET-MAD, 64 runs (164 atoms): 2,062 to 6,628 s each on 4 vCPUs (AMD EPYC, Intel Xeon).", "r²SCAN relaxation in our DFT code, 128 runs (164 atoms): 166 to 1,168 s each on 16 vCPUs (AMD EPYC, Intel Xeon).", "HSE06 single point in our DFT code, 4 runs (164 atoms): 522 to 1,091 s each on 16 vCPUs (AMD EPYC, Intel Xeon)."]}